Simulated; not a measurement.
{"formula": "Ca2VO4", "space_group": "I-42d", "property": "dielectric response", "method": {"name": "r²SCAN+U (U = 1 eV on V) finite displacements for the vibrations and the Born charges, by forces and Berry phases, and HSE06 perturbation theory for the electronic permittivity, at 0 K, in its magnetic order", "program": "dft", "known_error": "In our tests of this method on magnetic insulators in which HSE06 gave a value, most of them with a U, the electronic permittivity was typically 5% from the measured one (12 crystals, whose mean errors reached 10%), and the static one typically 7% (15, many measured at room temperature, whose mean errors reached 21%)."}, "notes": ["Perturbation theory here doesn't take r²SCAN with spin, so the electronic permittivity is HSE06's, on the same structure.", "The indices and the reflectance, at normal incidence, hold well below the gap and above the vibrations, and the polarisability is by Clausius and Mossotti's relation. A single permittivity is a mean over directions, and the single index and the reflectance follow from the mean electronic permittivity. The principal indices are listed lowest first, and the birefringence is their spread.", "Tensors have x along a and y in the plane of a and b, and a Born tensor is that of the atom at its site's listed position, with a row for each direction of the field.", "The listed frequencies are harmonic, at Γ and transverse, with each degenerate set given once. Stability away from Γ wasn't calculated.", "The static permittivity is for a cell that keeps its shape, so it leaves out any part from a piezoelectric strain.", "The remaining notes are on the crystal's structure and ground state.", "r²SCAN+U can choose the wrong magnetic order, or give one to a crystal that really has none.", "A U can give moments to a compound with one d electron that really has none, as it does the metal SrVO₃, and VO₂, whose ions really pair."], "caution": "Some of these results are doubtful; see the notes after them.", "values": {"static_permittivity": 9.11, "electronic_permittivity": 3.17, "ionic_permittivity": 5.94, "refractive_index": 1.78, "principal_refractive_indices": [1.724, 1.806, 1.806], "birefringence": 0.081, "reflectance_below_the_gap": 0.079, "electronic_polarisability_Å3_per_formula_unit": 10.4, "static_permittivity_tensor": [[9.12, 0, 0], [0, 9.12, 0], [0, 0, 9.07]], "electronic_permittivity_tensor": [[3.26, 0, 0], [0, 3.26, 0], [0, 0, 2.97]], "born_charges_e": [{"site": "Ca", "mean": 2.39, "tensor": [[2.4, 0, 0], [0, 2.28, 1.02], [0, 0.63, 2.49]]}, {"site": "V", "mean": 3.42, "tensor": [[3.91, 0.03, 0], [-0.03, 3.91, 0], [0, 0, 2.45]]}, {"site": "O", "mean": -2.05, "tensor": [[-1.85, -0.26, 0.26], [-0.29, -2.45, 0.71], [0.18, 0.73, -1.86]]}], "infrared_active_frequencies_cm-1": [131, 136, 183, 194, 218, 250, 266, 307, 331, 401, 404, 463, 614, 674, 681], "permittivity_that_each_adds": [0.07, 0.08, 0.55, 0.73, 0.73, 0.0, 0.85, 0.45, 1.03, 0.33, 0.04, 0.03, 0.33, 0.71, 0.01], "other_optical_frequencies_cm-1": [81, 167, 182, 187, 243, 259, 287, 344, 348, 367, 472, 606, 737, 743], "highest_polar_longitudinal_frequency_cm-1": 804}, "structure": {"cell": {"a": 7.751, "c": 6.94}, "sites": [["Ca", "8d", 0.2878, 0.25, 0.125], ["V", "4a", 0, 0, 0], ["O", "16e", 0.0411, 0.2053, 0.888]], "relaxed_in": "r²SCAN+U (U = 1 eV on V)", "starting_structure": "a calculated one from the Alexandria database"}, "ground_state": {"method": "r²SCAN+U", "program": "dft", "energy_above_hull_meV_per_atom": 56, "magnetic_order": "antiferromagnetic"}, "notes_on_the_results": {"notes": ["Of the 5.94 that the ions add to the mean permittivity, 1.03 comes from the vibration at 331 cm⁻¹ (kinetic energy 50% O and 46% Ca), 0.85 from that at 266 cm⁻¹ (76% Ca and 14% O) and 0.73 from that at 218 cm⁻¹ (78% O and 14% V). The lowest vibration that adds 0.1 or more is at 183 cm⁻¹ (65% O and 34% Ca), and adds 0.55. The polar vibrations' mean frequency, weighted by what each adds and taken over inverse squares, is 261 cm⁻¹.", "The lowest optical vibration's kinetic energy is 56% V, 25% Ca and 19% O, and the highest one's 100% O.", "Where the gap without exact exchange is narrow or closed, as it is here, HSE06's electronic permittivity can be far off.", "For comparison, the crystal was relaxed again and calculated wholly in PBEsol, with a U of 2.4 eV on V. Its volume there is 1.7% smaller. Its gap on the k-mesh is then 1.25 eV. That gives a mean electronic permittivity of 3.64 and a static one of 10.1, with the lowest vibration at 79 cm⁻¹. That relaxation, and any run in PBEsol with phonons or Berry phases, count in this record's times, but not in its values.", "The remaining notes are on the crystal's structure and ground state.", "Another structure of this formula, one built by analogy with a form of Ca₂MnO₄, in space group I4_1/acd, lies 44 meV per atom below the crystal."]}, "run_times": {"this_property": ["r²SCAN+U finite-difference Γ-point phonons with their ground state (14 atoms, 5×5×5 k-mesh, spin-polarised): 4.1 min on 16 vCPUs (AMD EPYC).", "r²SCAN+U single point with Berry-phase polarisation, 12 runs (14 atoms, 6×6×6 k-mesh, spin-polarised): 16 s to 1.7 min each on 16 vCPUs, summing to 8.6 min.", "HSE06 single point (14 atoms, 45 k-points, spin-polarised): 1.7 min on 16 vCPUs (AMD EPYC).", "HSE06 DFPT permittivity and Born charges with their ground state (14 atoms, 45 k-points, further k-points of its own for the field's response, spin-polarised): 2.4 min on 32 vCPUs (AMD EPYC).", "PBEsol+U single point, 5 runs (14 atoms, spin-polarised): from 7 s (3×3×3 k-mesh, light settings) to 29 s (192 k-points) on 4 vCPUs, summing to 74 s.", "PBEsol+U search for the lowest filling of the orbitals, 2 runs (14 atoms, 3×3×3 k-mesh, spin-polarised, light settings): 7 to 34 s each on 4 vCPUs (AMD EPYC).", "PBEsol+U relaxation (14 atoms, 45 k-points, spin-polarised, 6 steps): 24 s on 4 vCPUs (AMD EPYC).", "PBEsol+U single point with band energies (14 atoms, 192 k-points, bands at 42 k-points, spin-polarised): 17 s on 16 vCPUs (AMD EPYC).", "PBEsol+U single point with band energies (14 atoms, 192 k-points, bands at 3 k-points, spin-polarised): 25 s on 4 vCPUs (AMD EPYC).", "PBEsol+U DFPT Γ-point phonons, permittivity and Born charges with their ground state (14 atoms, 5×5×5 k-mesh, further k-points of its own for the field's response, spin-polarised): 72 s on 16 vCPUs (AMD EPYC).", "Together these used 5.7 vCPU-hours."]}}